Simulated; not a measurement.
{"formula": "K3Np3SnS8", "space_group": "R-3m", "property": "magnetic ground state among collinear orders", "method": {"name": "r²SCAN+rVV10", "program": "dft", "known_error": "On compounds of Ce, Yb and the actinides in our tests, it told rightly whether a magnet has a net moment or is an antiferromagnet in 29 of 41, and gave moments to 30 of 43 that have no magnetic order."}, "notes": ["The moments are spins alone, and a site's is that within a sphere whose radius is about 0.4 of its atom's shortest bond.", "A label such as S1 counts that element's sites, in the structure's order.", "The values with spin–orbit coupling rest on a further run, with no atom moved and the spins started along c. All the others leave it out. A small change in an actinide's spin doesn't show that the coupling matters little.", "The polarisation is averaged over about 0.1 eV.", "A partly filled 5f shell has several states in r²SCAN, and a calculation can end in one that is up to 0.1 eV per atom above the lowest, with another gap and another ranking of the magnetic orders.", "The moments on neptunium are the spins alone, without the orbital moment, which opposes the spin and is usually as large or larger. The real moments on neptunium, and their order, may be quite different, or they may vanish.", "r²SCAN+rVV10 can give a metal moments that are too large, or that the real one lacks, and can choose the wrong order."], "caution": "Some of these results are doubtful; see the notes after them.", "structure": {"cell": {"a": 8.13, "c": 21.927}, "sites": [["K", "9d", 0.5, 0, 0.5], ["Np", "9e", 0.5, 0, 0], ["Sn", "3a", 0, 0, 0], ["S", "6c", 0, 0, 0.2647], ["S", "18h", 0.173, 0.827, 0.6012]], "relaxed_in": "r²SCAN+rVV10", "starting_structure": "a calculated one from the Alexandria database"}, "values": {"magnetic_order": "ferromagnetic", "kind_of_order_is_decided_in_this_method": false, "net_moment_μB_per_formula_unit": 11.27, "magnetisation_T": 0.31, "site_moments_μB": {"Np": 3.49, "S1": -0.06, "S2": -0.04}, "spin_polarisation_at_fermi_level_percent": 69, "with_spin_orbit": {"sizes_of_spin_moments_μB": {"Np": 3.3}, "net_spin_moment_μB_per_formula_unit": 10.73}, "without_it_on_the_same_k_points": {"sizes_of_spin_moments_μB": {"Np": 3.48}, "net_spin_moment_μB_per_formula_unit": 11.13}, "list_of_orders": [{"order": "spins opposed in none of the Np–Np pairs at 4.07 Å, none at 7.04 Å and all at 7.68 Å", "energy_meV_per_magnetic_atom": -1.2}, {"order": "parallel spins", "energy_meV_per_magnetic_atom": 0}, {"order": "spins opposed in 1/3 of the Np–Np pairs at 4.07 Å, 2/3 at 7.04 Å and 1/6 at 7.68 Å", "energy_meV_per_magnetic_atom": 30}, {"order": "spins opposed in 1/3 of the Np–Np pairs at 4.07 Å, 2/3 at 7.04 Å and 1/3 at 7.68 Å", "energy_meV_per_magnetic_atom": 38}]}, "ground_state": {"method": "r²SCAN+rVV10", "program": "dft", "energy_above_hull_meV_per_atom": 38}, "notes_on_the_results": {"notes": ["By their coarse meshes of k-points, the list's energies can be several meV off.", "The magnetic order is undecided, since the lowest states are too close to rank with confidence. One of them has opposed spins and no net moment, and the values are for another.", "No state is clearly lower than this one, of those found from seven collinear starts. The list's distances and energies, per Np, are from rougher runs with fewer k-points, on the structure relaxed from parallel spins. With the full k-points, and relaxed only where that promised a gain, the best other state lies 0.1 meV per Np lower. That is so slight that parallel spins are shown by convention. The list leaves out further states, from +47 up.", "The ground state's Fermi level lies about 0.7 eV below a gap of about 0.5 eV, with 2 holes between them for every 15 atoms. r²SCAN puts the filled 5f levels of neptunium too high and the empty ones too low, which can close a gap, and then makes its magnetic order and spin polarisation unreliable.", "Spin–orbit coupling takes the ground state's density of states at the Fermi level from 0.32 to 0.42 per eV per atom."]}}